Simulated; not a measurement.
{"formula": "Ba3SiO5", "space_group": "P-43m", "property": "spin–orbit splittings at the band edges", "method": {"name": "r²SCAN with spin–orbit coupling", "program": "dft", "known_error": "In our tests on 11 semiconductors with no atom heavier than tellurium, r²SCAN's split-off energies were typically 5% under the measured ones (in Carrier and Wei, arXiv:cond-mat/0403409), while its gaps are usually too narrow, and its spin splittings have had only one test against measurement (Sakano et al., arXiv:1205.3005)."}, "notes": ["The bands, and so the gap, were made self-consistent with spin–orbit coupling, with no atom moved.", "The remaining notes are on the crystal's structure and ground state.", "The gap in r²SCAN is typically 20 to 30% too narrow, by our tests."], "structure": {"cell": {"a": 5.488}, "sites": [["Ba", "3c", 0, 0.5, 0.5], ["Si", "1a", 0, 0, 0], ["O", "1b", 0.5, 0.5, 0.5], ["O", "4e", 0.173, 0.173, 0.173]], "relaxed_in": "r²SCAN", "starting_structure": "a calculated one from the Open Quantum Materials Database"}, "values": {"r²SCAN_gap_without_the_coupling_eV": 3.46, "r²SCAN_gap_with_the_coupling_eV": 3.44, "valence_top_at": "Γ", "conduction_bottom_at": "Γ", "valence_split_off_energy_eV": 0.025, "valence_spin_splitting_meV": 0, "valence_spin_splitting_coefficient_α_eV_Å": "under 0.05", "conduction_spin_splitting_meV": 0, "conduction_spin_splitting_coefficient_α_eV_Å": "under 0.05"}, "ground_state": {"method": "r²SCAN", "program": "dft", "energy_above_hull_meV_per_atom": 89, "magnetic_order": "none"}, "notes_on_the_results": {"notes": ["Without the coupling, the valence edge at Γ is a threefold level. With it, the edge there is twofold, counting spins, and a fourfold level lies 25 meV lower, which is the split-off energy. The coupling has the reverse of its sign in p orbitals, so papers often give this energy a minus sign.", "Without the coupling, the conduction edge isn't a threefold level that lies clear of the other bands, so it gets no split-off energy.", "Spins at the valence edge: the band's two branches lie within 1 meV of each other. Near Γ they have no splitting that is linear in k, or one with a coefficient under 0.05 eV Å.", "Spins at the conduction edge: the band's two branches lie within 1 meV of each other. Near Γ they have no splitting that is linear in k, or one with a coefficient under 0.05 eV Å.", "The remaining notes are on the crystal's structure and ground state.", "The crystal lies 89 meV per atom above another structure of this formula, a measured one (COD 2106454) in space group I4/mcm."]}, "run_times": {"this_property": ["r²SCAN+SOC single point with band energies (9 atoms, 54 k-points, with a search for the band edges over many further k-points): 18 s on 16 vCPUs (AMD EPYC)."]}}